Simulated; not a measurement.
{"material": "amorphous SiO₂/largely crystalline HfO₂ with an oxide layer of 50% Ba and 50% Rb", "family": "dipole layers between amorphous silica and largely crystalline hafnia", "design": {"dopant": "Ba", "codopant": "Rb", "share": 50}, "added_cations_1e14_per_cm2": {"Ba": 3.63, "Rb": 3.63}, "method": "Learned potentials made this structure. NEP89 quenched the two films, and PET-MAD relaxed them, and then, with every mass set to 25 u, melted the middle of the stack at 5000 K, held it at 3200 K for 4.5 ps, cooled it to 1400 K in 9 ps and then to 100 K, and relaxed it. r²SCAN at 500 eV (PAW, Γ point, dipole correction) then relaxed it for up to 12 steps, towards 0.12 eV/Å. Atoms tagged 0 stayed where the potentials put them, and those tagged 2 moved as one body. The undoped stacks' and crystalline oxides' values were calculated beforehand in the DFT code, with the same PAW files. A threshold shift is the vacuum step of a blank, which is the same stack with a layer of HfO₂, less this stack's.", "check_against_measurements": "This method missed its check: for six elements, differences between mean shifts were 0.32 V off, where 0.25 was allowed and predicting no change gives 0.44. That supports a large change's direction, and not its size. The other quantities are unchecked. No measured shift was compared for Ba. No measured shift was compared for Rb.", "limits": "There is no silicon channel, gate metal or fixed charge, and the layer was put at the interface by hand. The potentials have no explicit long-range electrostatics. PET-MAD's energies favour large dipoles more than r²SCAN's do, so it probably exaggerates differences between layers. The slab's free faces can set its gap. The melt's height is fixed by an assumed volume for each oxide, which the added thickness mostly repeats.", "note": "This is one small glass. Its step scatters from glass to glass by 0.6 to 1.2 V, depending on the layer, so only the mean of many is a prediction. A state's shares are as the DFT code divides it among the atoms, and another division would give other shares.", "zero_of_the_shifts": "The blank only adds HfO₂ to HfO₂, which should shift nothing, yet its vacuum step lies 0.26 ± 0.05 V from that of the stack with no layer, for an unknown cause. So the zero of these shifts is unsure by about that much, and those from the blank were mostly more negative than the measured ones.", "threshold_shift_of_all_cells_V": {"mean": -1.64, "standard_error": 0.106, "cells": 126, "mean_from_the_stack_with_no_layer": -1.378}, "r2SCAN": {"vacuum_step_hafnia_less_silica_eV": 0.327, "slab_gap_eV": 3.751, "highest_filled_state_shares": {"O": 0.96, "Si": 0.0, "Hf": 0.04, "Rb": 0.0, "Ba": 0.0}, "lowest_empty_state_shares": {"O": 0.64, "Si": 0.26, "Hf": 0.03, "Rb": 0.03, "Ba": 0.03}, "threshold_shift_V": -1.935, "largest_force_left_eV_per_angstrom": 0.111, "dopants": {"Ba": {"effective_coordination_number": 4.87, "oxygen_bond_angstrom": 2.677, "share_of_its_oxygens_on_Si": 0.32, "share_of_its_oxygens_on_Hf": 0.68}, "Rb": {"effective_coordination_number": 6.57, "oxygen_bond_angstrom": 2.915, "share_of_its_oxygens_on_Si": 0.68, "share_of_its_oxygens_on_Hf": 0.32}}, "Si_O_Si_bridges": 46, "oxygens_on_one_Si": 5, "O_O_bonds": 0}, "structure_from_the_learned_potentials": {"cell_angstrom": [10.5, 10.5, 29.0], "elements": "O O O Si O Si O Si O O O Si Si O Si O Si O O Si O O O Si Si O O O Si Si O Si O Si O Si O Si O Si O O Si O Si O O O O Si O O O O O O O O O O Si O Si O Si O O O O O Si O Hf Hf O Hf O O O O O O Hf O Hf Hf O Hf O Hf O O O O O Hf Hf Hf O O Hf O Hf O O O O Hf Hf O O O Hf O O O Hf O O Hf O O O Hf O O O O O O Hf O Hf O O O Hf O O Hf O O Hf O O O Rb Rb O Ba O Rb O Rb Ba O Ba Ba", "tags": "11101001101000111110100100000011100101010110010010110101001111001000111022211212212212111122111211121212112121212212112221222121211121221212122111111111111111", "positions_angstrom": [[2.708, 5.804, 9.763], [5.581, 3.162, 13.915], [4.408, 0.122, 9.538], [3.048, 6.274, 8.291], [5.509, 6.107, 10.076], [3.704, 4.766, 5.826], [3.866, 1.414, 7.336], [4.004, 8.949, 9.692], [3.672, 8.367, 11.234], [5.513, 8.206, 5.211], [6.87, 5.162, 12.067], [8.765, 9.824, 6.144], [5.03, 0.634, 8.153], [2.208, 0.648, 5.387], [3.259, 7.4, 12.477], [7.98, 9.553, 10.416], [6.114, 7.259, 9.001], [9.373, 7.702, 11.712], [8.58, 1.481, 9.632], [8.962, 6.721, 6.335], [4.696, 6.594, 12.74], [8.94, 5.704, 7.615], [10.147, 10.12, 5.3], [2.794, 4.902, 11.112], [7.987, 1.631, 8.131], [7.657, 6.452, 5.364], [0.04, 3.918, 8.772], [5.44, 9.821, 7.262], [5.764, 9.775, 5.655], [8.961, 4.293, 8.411], [5.674, 8.658, 9.684], [8.04, 8.004, 10.922], [1.377, 1.543, 8.978], [3.611, 1.467, 5.736], [2.461, 5.691, 5.223], [5.88, 6.381, 11.627], [8.666, 0.412, 7.334], [9.639, 2.073, 12.446], [1.766, 6.825, 7.47], [1.278, 10.398, 8.916], [6.324, 6.992, 7.409], [8.069, 4.252, 9.814], [4.878, 2.92, 12.438], [6.371, 1.542, 8.203], [6.106, 6.777, 5.803], [8.522, 3.234, 12.293], [8.414, 3.063, 7.481], [5.112, 5.533, 5.4], [2.374, 9.348, 9.441], [1.471, 6.856, 5.861], [7.722, 7.181, 9.55], [10.464, 10.086, 9.843], [4.819, 0.511, 5.059], [4.09, 4.251, 11.819], [8.879, 8.308, 6.74], [6.143, 2.796, 11.321], [3.632, 4.993, 7.446], [3.628, 3.132, 5.414], [2.25, 6.092, 12.134], [9.072, 0.578, 12.057], [9.1, 0.184, 10.475], [6.785, 7.702, 11.944], [1.202, 9.896, 5.806], [1.726, 8.403, 5.326], [7.415, 3.825, 11.277], [1.096, 9.805, 7.41], [4.09, 7.516, 8.49], [7.354, 10.024, 5.327], [0.091, 2.292, 11.144], [3.931, 1.654, 12.564], [0.825, 2.843, 9.811], [10.402, 6.494, 5.593], [4.104, 9.505, 23.507], [9.361, 9.5, 23.519], [5.25, 0.752, 23.941], [5.52, 9.534, 19.864], [0.688, 4.44, 20.145], [0.324, 2.5, 22.122], [1.371, 7.837, 20.337], [5.576, 6.004, 22.122], [5.247, 4.255, 23.936], [4.323, 4.146, 19.612], [4.1, 6.002, 23.506], [8.107, 2.5, 21.936], [6.168, 4.441, 18.27], [1.442, 0.752, 22.404], [10.373, 10.052, 15.565], [0.586, 6.223, 19.329], [6.092, 9.114, 18.012], [9.381, 4.669, 16.494], [0.327, 9.502, 22.124], [8.102, 6.004, 21.935], [5.705, 8.389, 15.016], [9.143, 5.632, 14.866], [10.462, 2.947, 16.574], [1.436, 7.751, 22.4], [9.39, 1.433, 15.804], [6.005, 2.437, 15.804], [5.545, 6.319, 18.616], [2.81, 0.757, 23.879], [2.264, 9.619, 19.73], [0.004, 7.746, 23.934], [5.112, 2.241, 19.921], [5.246, 7.752, 23.937], [4.926, 0.686, 15.812], [7.862, 5.526, 17.727], [8.065, 0.752, 23.897], [3.969, 6.16, 19.96], [4.101, 2.502, 23.508], [6.513, 0.782, 20.326], [2.849, 5.998, 21.917], [3.976, 8.239, 19.838], [1.438, 4.25, 22.401], [2.855, 9.513, 21.919], [8.156, 8.474, 16.698], [5.582, 9.505, 22.127], [6.416, 9.732, 16.1], [5.338, 4.298, 16.402], [2.807, 4.253, 23.875], [9.358, 2.498, 23.518], [0.322, 5.999, 22.118], [6.769, 3.72, 20.082], [8.061, 7.753, 23.892], [6.692, 4.253, 22.418], [0.003, 4.249, 23.936], [7.494, 0.788, 15.296], [2.854, 2.5, 21.918], [2.525, 6.062, 18.736], [2.807, 7.754, 23.869], [9.269, 0.573, 17.739], [7.513, 7.462, 18.438], [7.889, 3.125, 16.271], [9.356, 5.998, 23.517], [9.446, 7.747, 18.876], [8.06, 4.251, 23.892], [8.11, 9.51, 21.936], [9.993, 9.312, 17.422], [0.008, 0.749, 23.939], [0.232, 5.776, 17.416], [6.696, 0.753, 22.421], [1.224, 0.663, 20.29], [5.581, 2.502, 22.128], [6.691, 7.753, 22.419], [6.784, 7.968, 20.275], [2.582, 8.208, 13.671], [5.682, 2.352, 18.016], [6.061, 10.377, 12.263], [0.206, 7.184, 9.561], [1.446, 9.275, 17.932], [2.718, 0.344, 14.265], [1.973, 3.645, 10.584], [2.335, 3.363, 17.846], [10.215, 1.975, 13.926], [3.376, 7.498, 16.569], [6.544, 5.941, 14.75], [3.996, 0.459, 19.583], [9.516, 2.273, 19.795], [10.35, 7.638, 13.941]]}, "structure_after_r2SCAN": {"cell_angstrom": [10.5, 10.5, 29.0], "elements": "O O O Si O Si O Si O O O Si Si O Si O Si O O Si O O O Si Si O O O Si Si O Si O Si O Si O Si O Si O O Si O Si O O O O Si O O O O O O O O O O Si O Si O Si O O O O O Si O Hf Hf O Hf O O O O O O Hf O Hf Hf O Hf O Hf O O O O O Hf Hf Hf O O Hf O Hf O O O O Hf Hf O O O Hf O O O Hf O O Hf O O O Hf O O O O O O Hf O Hf O O O Hf O O Hf O O Hf O O O Rb Rb O Ba O Rb O Rb Ba O Ba Ba", "tags": "11101001101000111110100100000011100101010110010010110101001111001000111022211212212212111122111211121212112121212212112221222121211121221212122111111111111111", "positions_angstrom": [[2.711, 5.786, 9.749], [5.808, 3.464, 13.849], [4.394, 0.114, 9.525], [3.048, 6.274, 8.291], [5.584, 6.136, 10.053], [3.704, 4.766, 5.826], [3.866, 1.414, 7.336], [4.024, 8.916, 9.638], [3.752, 8.313, 11.166], [5.513, 8.206, 5.211], [6.993, 5.248, 12.031], [8.765, 9.824, 6.144], [5.03, 0.634, 8.153], [2.208, 0.648, 5.387], [3.365, 7.42, 12.467], [8.01, 9.666, 10.496], [6.209, 7.285, 9.002], [9.36, 7.8, 11.786], [8.557, 1.512, 9.638], [8.962, 6.721, 6.335], [4.792, 6.627, 12.787], [8.94, 5.704, 7.615], [10.147, 10.12, 5.3], [2.842, 4.917, 11.116], [7.987, 1.631, 8.131], [7.657, 6.452, 5.364], [0.04, 3.918, 8.772], [5.44, 9.821, 7.262], [5.764, 9.775, 5.655], [8.961, 4.293, 8.411], [5.713, 8.693, 9.607], [8.069, 8.103, 10.934], [1.452, 1.556, 8.913], [3.611, 1.467, 5.736], [2.461, 5.691, 5.223], [5.913, 6.391, 11.622], [8.666, 0.412, 7.334], [9.794, 2.207, 12.378], [1.766, 6.825, 7.47], [1.304, 10.406, 8.913], [6.324, 6.992, 7.409], [8.089, 4.308, 9.794], [5.021, 3.06, 12.483], [6.371, 1.542, 8.203], [6.106, 6.777, 5.803], [8.639, 3.33, 12.247], [8.414, 3.063, 7.481], [5.112, 5.533, 5.4], [2.382, 9.335, 9.434], [1.471, 6.856, 5.861], [7.809, 7.289, 9.534], [10.489, 10.135, 9.856], [4.819, 0.511, 5.059], [4.195, 4.319, 11.746], [8.879, 8.308, 6.74], [6.229, 2.86, 11.31], [3.632, 4.993, 7.446], [3.628, 3.132, 5.414], [2.35, 6.128, 12.131], [9.22, 0.668, 12.128], [9.156, 0.282, 10.526], [6.776, 7.758, 11.882], [1.202, 9.896, 5.806], [1.726, 8.403, 5.326], [7.489, 3.884, 11.268], [1.096, 9.805, 7.41], [4.09, 7.516, 8.49], [7.354, 10.024, 5.327], [0.083, 2.259, 10.967], [4.096, 1.807, 12.734], [0.903, 2.864, 9.742], [10.402, 6.494, 5.593], [5.024, 10.307, 23.17], [10.28, 10.302, 23.182], [6.17, 1.554, 23.604], [6.43, 10.325, 19.558], [1.658, 5.179, 19.889], [1.244, 3.302, 21.786], [2.246, 8.652, 19.989], [6.496, 6.806, 21.785], [6.166, 5.057, 23.6], [5.208, 4.942, 19.328], [5.02, 6.804, 23.17], [9.026, 3.302, 21.599], [7.031, 5.169, 17.938], [2.362, 1.554, 22.068], [11.154, 10.762, 15.38], [1.491, 6.958, 19.081], [7.016, 9.833, 17.737], [10.213, 5.337, 16.253], [1.247, 10.304, 21.787], [9.022, 6.806, 21.599], [6.395, 9.027, 14.729], [9.951, 6.308, 14.647], [11.277, 3.588, 16.279], [2.356, 8.553, 22.064], [10.075, 2.126, 15.666], [6.701, 3.04, 15.641], [6.433, 7.072, 18.268], [3.73, 1.559, 23.543], [3.188, 10.395, 19.376], [0.924, 8.549, 23.598], [5.932, 3.026, 19.674], [6.166, 8.555, 23.601], [5.674, 1.25, 15.8], [8.736, 6.242, 17.442], [8.984, 1.555, 23.561], [4.888, 6.962, 19.645], [5.021, 3.304, 23.172], [7.388, 1.593, 19.996], [3.769, 6.801, 21.581], [4.883, 9.026, 19.55], [2.358, 5.052, 22.065], [3.775, 10.315, 21.582], [9.017, 9.141, 16.347], [6.502, 10.307, 21.791], [7.168, 10.365, 15.82], [6.198, 5.046, 16.06], [3.727, 5.056, 23.538], [10.278, 3.3, 23.182], [1.241, 6.801, 21.782], [7.656, 4.479, 19.738], [8.981, 8.555, 23.556], [7.612, 5.055, 22.081], [0.923, 5.051, 23.6], [8.17, 1.49, 15.099], [3.774, 3.302, 21.582], [3.409, 6.837, 18.46], [3.727, 8.556, 23.533], [10.035, 1.233, 17.569], [8.364, 8.174, 18.131], [8.663, 3.801, 16.104], [10.276, 6.8, 23.181], [10.323, 8.441, 18.56], [8.98, 5.054, 23.555], [9.03, 10.312, 21.6], [10.847, 10.02, 17.224], [0.928, 1.551, 23.602], [1.093, 6.362, 17.216], [7.616, 1.556, 22.085], [2.14, 1.441, 19.935], [6.5, 3.304, 21.792], [7.611, 8.555, 22.082], [7.674, 8.731, 19.959], [2.804, 8.321, 13.646], [6.404, 3.117, 17.728], [5.879, 10.39, 12.088], [0.24, 7.106, 9.691], [2.351, 10.112, 17.543], [3.328, 0.554, 14.776], [2.009, 3.646, 10.607], [3.112, 3.999, 17.716], [10.621, 2.388, 13.698], [4.171, 7.315, 15.944], [7.43, 6.641, 14.424], [4.883, 1.233, 19.275], [10.402, 3.05, 19.489], [10.68, 8.56, 13.79]]}, "run_times": ["melt and quench of 2 cells with the learned potential PET-MAD, 64 runs (158 atoms): 2,030 to 7,822 s each on 4 vCPUs (AMD EPYC, Intel Xeon).", "r²SCAN relaxation, 126 runs (158 atoms): 132 to 1,208 s each on 16 vCPUs (AMD EPYC, Intel Xeon).", "HSE06 single point, 4 runs (158 atoms): 403 to 913 s each on 16 vCPUs (AMD EPYC, Intel Xeon)."]}